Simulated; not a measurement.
{"material": "amorphous C₅₅Si₃₃N₁₂ at 2.682 g/cm³", "family": "covalent amorphous films", "design": {"base": "C", "second": "Si", "second_percent": 33, "third": "N", "third_percent": 12, "fourth": null, "fourth_percent": 0, "packing": 94}, "nominal_atomic_percent": {"C": 55.0, "N": 12.0, "Si": 33.0}, "method": "Learned potentials (NEPs) cooled 6 melts of about 100 atoms (starting temperature 3900 to 4200 K) at 8.5 to 36 K/ps, at the design's density. Of several coolings of each, the amorphous one of lowest energy was annealed by the learned potential PET-MAD. The amorphous ones were 6 from NEP89. r²SCAN+rVV10 then relaxed each glass's atoms at 0 K. Springs hindered gas molecules from forming while it was hot, and where there is Si they also hinder any O from bonding to C or H. The density is an input. So fast a quench leaves far more dangling bonds than a real film has, and the composition may really crystallise or unmix. VASP then calculated the cells in r²SCAN+rVV10 at one k-point, without spin. A cell counts as relaxed if no force is over 0.15 eV/Å. A learned potential proposes how the ions follow a strain or a field, and directions in which it slides are pinned. That can leave one cell's modulus a fifth too high. The moduli are Voigt's averages, an upper bound. Neighbours are counted within 0.4 Å of the sum of their covalent radii but not across four-membered rings, and their means are over the atoms other than hydrogen. The mean bond length averages each kind of bond's median, and leaves out bonds to hydrogen. The formation energy is from the elements' crystals and molecules, whose runs had their own cutoff and k-meshes, with no correction. The electrons' responses are plain r²SCAN's. The spectrum is of independent electrons on a finer mesh, with the empty bands raised by HSE06's shift. The index is at 633 nm, from ε∞ in a finite field, with that spectrum's dispersion. A defect's absorption can pull a cell's index below √ε∞.", "check_against_measurements": {"summary": "Against measurements on deposited films, at their measured densities, this method's mean error, and its root-mean-square error in a change, were: Young's modulus 15% high and 31% (9 cases, and 4 with no value); index 31% high and 76% (10 cases, and 7 with no value); dielectric constant κ 4% low and 23% (13 cases, and 1 with no value). Over amorphous materials of all sorts, they were 1% high and 2% for 50 bond lengths, and 1% high and 13% for 53 coordination numbers. The index did no better than predicting no change. No formation energy or thermal conductivity was compared.", "properties": {"Young's modulus": {"bar": "missed, with an error in a change of 31%, against a bar of 22% and 143% for predicting no change", "least_change_taken_as_resolved": "37%"}, "dielectric constant κ": {"bar": "missed, with an error in a change of 23%, against a bar of 15% and 40% for predicting no change", "least_change_taken_as_resolved": "27%"}, "mean bond length": {"bar": "missed, with an error in a change of 2.7% among films, against a bar of 2% and 22% for predicting no change", "least_change_taken_as_resolved": "4%"}, "mean coordination number": {"bar": "missed, with an error in a change of 13% (15% among films), against a bar of 10% and 69% for predicting no change", "least_change_taken_as_resolved": "17%"}}, "failed": {"refractive index": "an error in a change of 76%, against a bar of 3.5% and 18% for predicting no change"}}, "density_g_per_cm3": {"mean": 2.682, "standard_error": 0.0, "cells": 6}, "youngs_modulus_gpa": {"mean": 249.099, "standard_error": 5.151, "cells": 6}, "mean_coordination": {"mean": 3.51, "standard_error": 0.007, "cells": 6}, "mean_bond_length_angstrom": {"mean": 1.752, "standard_error": 0.005, "cells": 6}, "formation_energy_ev_per_atom": {"mean": 0.172, "standard_error": 0.008, "cells": 6}, "pressure_gpa": {"mean": -1.977, "standard_error": 1.243, "cells": 6}, "reuss_lower_bound_on_youngs_modulus_gpa": 236.027, "neighbours": {"C": {"C": {"number": 1.764, "median_distance_angstrom": 1.447}, "Si": {"number": 1.555, "median_distance_angstrom": 1.888}}, "N": {"C": {"number": 0.028, "median_distance_angstrom": 1.483}, "Si": {"number": 3.014, "median_distance_angstrom": 1.756}}, "Si": {"C": {"number": 2.591, "median_distance_angstrom": 1.888}, "N": {"number": 1.096, "median_distance_angstrom": 1.756}, "Si": {"number": 0.303, "median_distance_angstrom": 2.367}}}, "notes_on_the_results": {"remarks": ["Cell 1 gave no response to a field. Its ε∞ was very uneven or far too large, as a level in the gap can make it, and is left out.", "Cell 2 gave no response to a field. Its gap in r²SCAN is under 0.25 eV, which is too narrow for a finite field.", "Cell 3 gave no response to a field. Its gap in r²SCAN is under 0.25 eV, which is too narrow for a finite field.", "Cell 4 gave no response to a field. Its gap in r²SCAN is under 0.25 eV, which is too narrow for a finite field.", "HSE06's highest filled and lowest empty levels at Γ, which may be a defect's, lie 0.57, 0.20, 0.38, 0.46 eV apart in the cells. It puts the six levels on each side of the gap 0.48 eV further apart, on average, than r²SCAN does."]}, "run_times": ["melt and quenches on learned NEPs in LAMMPS, and an anneal on PET-MAD-S 1.6, 6 runs (100 atoms): 4,897 to 5,192 s each on 4 vCPUs (AMD EPYC).", "r²SCAN+rVV10 relaxation in VASP, 6 runs (100 atoms): 360 to 517 s each on 16 vCPUs (AMD EPYC, Intel Xeon).", "r²SCAN response to a field in VASP (100 atoms): 1,943 s on 16 vCPUs (AMD EPYC).", "r²SCAN+rVV10 force constants in VASP (100 atoms): 588 s on 16 vCPUs (AMD EPYC).", "r²SCAN+rVV10 elastic constants in VASP, 6 runs (100 atoms): 465 to 912 s each on 16 vCPUs (AMD EPYC, Intel Xeon).", "HSE06 levels in VASP, 4 runs (100 atoms): 61 to 324 s each on 16 vCPUs (Intel Xeon).", "r²SCAN optical spectrum in VASP, 4 runs (100 atoms): 327 to 409 s each on 16 vCPUs (AMD EPYC, Intel Xeon).", "r²SCAN response to a field in VASP, with no result, 3 runs: 62 to 73 s each on 16 vCPUs (AMD EPYC)."]}